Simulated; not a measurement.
{"formula": "MgMn2AlGe2", "space_group": "P4mm", "property": "optical response and colour of a metal", "method": {"name": "r²SCAN", "program": "dft", "known_error": "In our tests on 21 metals, its reflectance near 633 nm missed the measured one by 4 percentage points in the median, but by 19 to 28 in copper, TiN and AuAl₂, and in an earlier test by 38 in VN."}, "notes": ["The spectrum is that of independent particles, without local fields or spin–orbit coupling. The free electrons' damping isn't calculated, but taken as 0.1 eV. The transitions between bands are smeared by 0.1 eV, and their lifetimes, which would smooth peaks and dips, are left out.", "A reflectance is a flat surface's at normal incidence, and the colour is that of its mirror reflection in daylight. They and ε are means over polarisations. The film is free-standing and has that mean ε, and the sunlight is AM1.5G. The sphere is far smaller than the wavelength, and a value for a range is a mean over photon energy.", "These are the figures of the magnetic order that is given, and can change much with that order. The plasma energy and colour can be far off if the moments are false.", "The lowest plasmon is taken as the first energy at which ε₁ rises through zero with an ε₂ under 2, or under 5 if that zero is sharp. The strongest peak of energy loss can lie far higher. Over 8 eV ε₁ often grazes zero, so the plasmon can be many eV wide, and another zero could have counted. Its energy hasn't been tested against measurement.", "The remaining notes are on the crystal's structure and ground state.", "r²SCAN can give a metal moments that are too large, or that the real one lacks, and can choose the wrong order.", "r²SCAN's large moments on Mn made several metals' volumes over 5% too large in our tests."], "structure": {"cell": {"a": 3.994, "c": 6.269}, "sites": [["Mg", "1a", 0, 0, 0], ["Mn", "2c", 0.5, 0, 0.3301], ["Al", "1b", 0.5, 0.5, 0.6461], ["Ge", "1a", 0, 0, 0.5843], ["Ge", "1b", 0.5, 0.5, 0.0661]], "relaxed_in": "r²SCAN", "starting_structure": "a calculated one from the Open Quantum Materials Database"}, "values": {"unscreened_plasma_energy_of_free_electrons_eV": 3.43, "least_unscreened_plasma_energy_over_polarisations_eV": 2.38, "polarisation_of_plasmon_and_onset": "across c", "lowest_plasmon_eV": 16.19, "interband_onset_eV": null, "reflectance_percent": {"450 nm": 49, "550 nm": 55, "633 nm": 51, "650 nm": 50}, "permittivity_at_633_nm": {"ε1": 12, "ε2": 23}, "interband_ε2": {"0.5 eV": 26, "0.75 eV": 19, "1 eV": 19, "1.25 eV": 14, "1.5 eV": 16, "2 eV": 23, "3 eV": 15, "5 eV": 12}, "colour_CIELAB": {"L*": 78, "a*": -2, "b*": 4, "C*": 4}, "sunlight_absorbed_by_an_opaque_piece_percent": 50, "daylight_through_a_10_nm_film_percent": 20, "width_of_hyperbolic_range_eV": 0.0, "absorption_of_a_small_sphere_in_water_um2_per_um3": {"400 to 700 nm": 12, "700 to 1350 nm": 4.9}, "mean_interband_ε2_from_800_to_2500_nm": 18}, "ground_state": {"method": "r²SCAN", "program": "dft", "energy_above_hull_meV_per_atom": 59, "magnetic_order": "antiferromagnetic"}, "notes_on_the_results": {"notes": ["The free electrons' plasma energy is 3.43 eV (3.8 across c and 2.4 along c). The plasmon is given for light polarised across c, where the crystal conducts best. That polarisation's ε₁ first rises through zero at 0.79 eV, but with an ε₂ of 20 that is too damped to count as a plasmon. The lowest zero that is sharp, or has little loss, is the plasmon at 16.19 eV.", "Up to 8 eV, the mean ε₂ of the transitions between bands has local peaks of 25 at 2.1 eV and 16 at 4.2 eV. For light polarised across c, the ε₂ of the transitions between bands is already over 1 at 0.3 eV, the lowest energy that is looked at, so no onset is given. A clear window, in which it stays under 1 just above the plasmon, is looked for only where the plasmon lies under 5 eV.", "At 633 nm, depending on the polarisation, it reflects 54% across c and 44% along c, a contrast of 10 points.", "The absorption of a small sphere of it in water has no strong, clear peak between 0.5 and 5 eV, but rises to 46 μm² per μm³ by 5 eV. The sphere's plasmon needs ε₁ near −3.5 and a small ε₂.", "From 0.35 eV to 0.78 eV, ε₁ is negative for one polarisation and positive for another, and that is the widest of several such stretches. But to count as hyperbolic it has to be larger in size than ε₂ in both, and no such range is 0.05 eV wide. Within that stretch it comes nearest at 0.49 eV, where ε is −33 + 35i across c and 12 + 38i along c."]}, "run_times": {"this_property": ["r²SCAN single point with independent-particle optics (6 atoms, 968 k-points, 484-point k-mesh for the optics, 78 bands, k·p interpolation between the k-points, spin-polarised): 30 s on 16 vCPUs (AMD EPYC)."]}}